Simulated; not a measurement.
{"material": "amorphous Ta₀.₈Si₀.₂O₂.₄ on Si", "family": "amorphous insulators on silicon, germanium and other cubic channels", "design": {"channel": "Si", "host": "Ta", "guest": "Si", "share": 0.2, "nitrogen": 0}, "what": "band alignment of amorphous Ta₀.₈Si₀.₂O₂.₄ and Si(001), as the mean of 10 stacks", "method": "A stack is periodic, with two abrupt interfaces on Si(001), and has no native oxide, interlayer, hydrogen or fixed charge. The insulator has just enough extra anions to take the electrons of the faces' cut bonds. The insulator was melted and quenched between the faces by the learned potential PET-MAD, with every mass set to 25 u, under restraints that keep the channel whole, its back bonds free of anions, the anions apart and the film unpolarised. Then r²SCAN relaxed it for up to about eight steps at one k-point, with the channel's inner planes held, and lined up the two sides by the potentials at their atoms. The insulator's edges are medians over 6 cells of the glass alone, which PET-MAD quenched and r²SCAN relaxed. They are from PBE0 with 1/ε∞ of exact exchange, in one snapshot of PET-MAD's zero-point and 300 K vibrations. The channel's edges are HSE06's at r²SCAN's lattice, with the valence edge raised as spin–orbit coupling raises r²SCAN's. The code is our DFT code, but for the channel's lattice and spin–orbit shift and the glass's ε∞, which are VASP's. The optical permittivity is from r²SCAN in VASP.", "check_against_measurements": {"summary": "This method failed its check, against internal photoemission from one group on 12 channels and photoemission from seven groups on silicon. Between channels, a change in the insulator's conduction edge over the channel's valence edge was 0.68 eV off (root mean square), where 0.5 was allowed and predicting no change gives 0.70. A change of insulator was 0.69 eV off for electrons, against 0.64, and 0.87 for holes, against 0.92. Without silica, both were about twice as far off as predicting no change. Against internal photoemission, the conduction edges of insulators other than silica lay 0.5 eV too low on silicon, on average, and 0.5 eV too high on germanium. Barriers for holes were 0.7 eV too high on average, and Al₂O₃'s and HfO₂'s on silicon 0.9 to 2.3 eV too high. Nine of the alloy channels weren't compared, SiGe among them. The channel's gap, which the barrier for electrons subtracts, is unchecked, as are the density, the permittivity and the bonds.", "properties": {}}, "caveats": ["The potential feels no long-range field, and it sets where the ions near the interface end up, and so the interface's dipole. Melting eight pairs again in r²SCAN moved their mean barriers by up to 0.7 eV, and the standard errors leave that out.", "A stack has a gap if r²SCAN gives it over 0.3 eV at its one k-point. The others are averaged in, and the mean is unsound if they are the majority.", "By our own rule, a cell is partly crystallised if its cations' strongest Bragg peak is over half a perfect crystal's. Glassy ones have 0.15 to 0.4 of it, and some lie between.", "The hybrid's gaps of these glasses can miss those of real films by about 2 eV either way. Silica's is 9.9 eV against a measured 8.9 (Afanas'ev and Stesmans, 2000)."], "against_photoemission": "This very pair wasn't compared. In the check's Ta₂O₅ on Si, the barrier for holes is 0.53 eV above one group's measured value. This design may miss by another amount.", "percent_of_stacks_with_a_gap": 100.0, "channel_gap_ev": 1.117, "values": {"electron_barrier_ev": 0.762, "hole_barrier_ev": 4.175, "insulator_gap_ev": 6.054, "density_g_cm3": 5.879, "optical_permittivity": 3.492}, "standard_errors_of_sampling": {"electron_barrier_ev": 0.124, "hole_barrier_ev": 0.094, "insulator_gap_ev": 0.09, "density_g_cm3": 0.1, "optical_permittivity": 0.065}, "standard_deviation_between_stacks_ev": 0.276, "with_the_glass_edges_from": {"r2scan": {"electron_barrier_ev": -0.005, "hole_barrier_ev": 3.004}, "hse06": {"electron_barrier_ev": 0.345, "hole_barrier_ev": 3.715}, "dielectric_dependent_pbe0_at_rest": {"electron_barrier_ev": 0.817, "hole_barrier_ev": 4.317}}, "partly_crystallised_but_counted_with_the_rest": {"stacks": "0 of 10", "cells_of_the_glass": "0 of 6"}, "definitions": "The barrier for holes is the channel's valence edge less the insulator's, and that for electrons is the insulator's conduction edge less the channel's. By our own rule, the glass's valence edge passes over one filled level for every 20 anions, which in oxides usually puts it 0.2 to 0.7 eV under the highest, and with nitrogen can put it further. Its conduction edge passes over up to as many empty levels that are spread over fewer than ten atoms.", "run_times": ["r²SCAN and HSE06 on the channel's crystal in our DFT code (8 atoms): 26 s on 16 vCPUs (Intel Xeon).", "melt, quench and vibrations of the glass with PET-MAD, 6 runs (102 atoms): 1,055 to 2,287 s each on 4 vCPUs (AMD EPYC, Intel Xeon).", "r²SCAN relaxation of the glass in our DFT code, 6 runs (102 atoms): 179 to 364 s each on 16 vCPUs (AMD EPYC, Intel Xeon).", "levels of the glass in our DFT code, once with HSE06 and twice with dielectric-dependent PBE0, 6 runs (102 atoms): 189 to 661 s each on 16 vCPUs (AMD EPYC, Intel Xeon).", "melt and quench of the insulator on the channel with PET-MAD, 10 runs (223 atoms): 658 to 1,407 s each on 16 vCPUs (AMD EPYC, Intel Xeon).", "r²SCAN relaxation of the stack in our DFT code, 10 runs (223 atoms): 102 to 227 s each on 16 vCPUs (AMD EPYC)."]}